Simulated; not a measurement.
{"property": "adsorption energy", "adsorbate": "ZnEt2", "adsorbate_name": "diethylzinc", "adsorbate_formula": "C4H10Zn", "surface": "TiN(111), with a full layer of NH in the places of the next N", "series": ["Adsorption of ZnEt2 on NHx-ended nitrides, changing the nitride", "Adsorption of ZnEt2 on TiN(111), changing how the surface is ended"], "definition": "The energy of the slab with one adsorbate, less those of the relaxed clean slab and the free adsorbate, so that a negative one means binding. It has no zero-point, thermal or spin–orbit term.", "method": "Plane-wave PAW DFT, with a dipole correction and Gaussian smearing of 0.2 eV, extrapolated to none. r²SCAN+rVV10 relaxed the slabs at a cutoff of 570 eV with a shifted 2×2 mesh, and their energies are single points with a shifted 3×3 mesh. rev-vdW-DF2 and vdW-DF2 each relaxed the lowest structure and its references again, with no search of its own (so a looser form may be lower in it) and with the slab scaled to its own lattice, at 510 eV (570 for vdW-DF2). The free adsorbate is in a box, at Γ with 0.01 eV of smearing, relaxed from a conformer that the learned potential OrbMol chose. The DFT code's cutoffs are the middle of a smooth edge, and its single points have its search for lower electronic states. The slab's runs have no spin.", "slab": "The slab was cut from the bulk crystal, with 7 atomic layers, of which 4 are Ti. The lowest 3 are held at the bulk's places. A held layer of O covers its back. Its pattern was then repeated in a wider cell. Its cell has 76 Ti, 76 N, 19 H and 19 O, and one adsorbate on one side, which is 0.68 per nm².", "search": "The learned potential PET-MAD with D3 and another learned potential proposed poses from 240 starts and 48 further moves. DFT took a few steps in 10 trials, and went on to relax 4. The search was for the whole molecule, and didn't look for its reactions, whose products may lie much lower. Starts were put in contact, so a barrier may lie between the gas and a structure here.", "known_errors": "This sort of face wasn't checked against measurements. On others r²SCAN+rVV10 mostly bound small adsorbates too strongly, with mean errors of 23% for atoms, radicals and CO on bare metals, 31% for other molecules there and 41% on bare conducting compounds. Against the RPA on its own structures, on Cu, Ru, Mo and TiN, r²SCAN+rVV10 bound molecules more strongly by 0.42 eV on average (44%, in 38 cases), and atoms and radicals by 0.45 eV (12%, in 17). rev-vdW-DF2 did so by 21% and 13%. In 70 random cases, two searches that were at least as thorough as this one differed by over 0.05 eV in five (by up to 1.2 eV, or about 50%), and in a sixth only one of them found a minimum with the molecule whole. So a lower structure is missed in a few per cent or more. In 25 cases, 1.3 to 2 times the area moved the energy by 0.02 eV on average (1%), and 0.19 at most. On ten metallic faces two more held layers moved CO's and O's energies by 0.06 eV on average (2%), and by 0.13 at most.", "notes": ["The full, ordered layer is an idealised ending."], "adsorption_energy_eV": {"r²SCAN+rVV10": -0.6, "rev-vdW-DF2": -0.5, "vdW-DF2": -0.51}, "agreement": "The 3 functionals agree on the sign. They span 0.10 eV, or 17% of r²SCAN+rVV10's value.", "log10_of_the_desorption_rate_per_s": {"about": "Only an estimate, which takes the binding energy for the barrier. Its prefactor of 1e16 per second is assumed, and could be off by two or three powers of ten. Each 0.1 eV of error in the energy is about another, and r²SCAN+rVV10 mostly binds too strongly, so the true rate is probably higher, and may lie outside the range. A reaction may come first.", "150 °C": {"r²SCAN+rVV10": 9, "range_over_the_functionals": [9, 10]}, "300 °C": {"r²SCAN+rVV10": 11, "range_over_the_functionals": [11, 12]}}, "in_r²SCAN+rVV10": {"geometry": {"about": "A bond here is a distance within 0.4 Å of the sum of two covalent radii, or 0.3 Å with H.", "binding": "No atom of it is within bonding distance of the surface, and it has no ordinary hydrogen bond.", "pair_that_comes_nearest_to_a_bond_ang": {"adsorbate Zn to surface H": 2.67}, "height_of_its_lowest_Zn_over_the_outermost_N_ang": 3.18, "largest_move_in_the_slab_but_for_H_ang": {"Ti": 0.01}, "shortest_distance_to_its_periodic_images_ang": 5.36}, "parts_of_the_energy_eV": {"straining_the_slab": 0.01, "straining_the_adsorbate": 0.01, "between_its_periodic_images_without_the_slab": 0.0, "joining_the_two_in_those_shapes": -0.62}, "rVV10's_term_within_the_whole_eV": -0.4, "bader_charges_e": {"net_on_the_adsorbate's_atoms": -0.01}, "dipole_of_the_free_adsorbate_debye": 0.04, "work_function_clean_and_covered_eV": [2.49, 2.57], "structure": {"about": "In Å, from the slab's nearest atom, with z along the outward normal.", "cell_ang": [[13.02, 0.0, 0.0], [-6.51, 11.276, 0.0], [0.0, 0.0, 34.0]], "adsorbate": ["Zn -0.87 -3.90 2.16", "C 1.20 -1.84 2.36", "C -0.32 -2.05 2.23", "H 1.47 -0.78 2.32", "H 1.58 -2.24 3.30", "H 1.74 -2.34 1.55", "H -0.69 -1.55 1.33", "H -0.83 -1.57 3.07", "C -2.93 -5.96 2.38", "C -1.42 -5.76 2.26", "H -3.48 -5.48 1.56", "H -3.21 -7.03 2.36", "H -3.32 -5.55 3.31", "H -0.91 -6.22 3.11", "H -1.04 -6.27 1.37"], "nearest_atoms_of_the_slab": ["H 0.00 0.00 0.00", "H -1.77 -7.77 0.00", "H 2.72 -1.18 0.00", "H -4.50 -6.59 0.00", "H -2.11 -4.85 0.00", "H 0.34 -2.94 -0.01", "H 0.68 -5.98 0.00", "H -2.46 -1.81 0.00", "H 3.07 -4.19 0.00", "H -4.83 -3.59 0.00", "N -0.03 -0.03 -1.01", "N -1.75 -7.75 -1.01", "N -2.43 -1.81 -1.01", "N 0.31 -3.00 -1.02", "N 0.65 -5.97 -1.01", "N 2.71 -1.21 -1.02", "N -4.49 -6.56 -1.02", "N -2.09 -4.78 -1.02", "N 3.05 -4.18 -1.01", "Ti -1.06 -6.17 -2.08", "N -4.83 -3.59 -1.01", "H 2.37 1.75 0.00", "H 0.99 -8.93 0.00", "H -2.77 1.15 0.00", "Ti -3.81 -4.98 -2.09", "Ti -1.74 -0.23 -2.08", "Ti 1.00 -1.41 -2.09", "Ti -1.41 -3.20 -2.08"]}}, "as_the_other_functionals_relaxed_it": {"rev-vdW-DF2": {"lattice_longer_by_percent": 0.1, "distance_from_its_Zn_to_H_ang": 2.79}, "vdW-DF2": {"lattice_longer_by_percent": 2.5, "distance_from_its_Zn_to_H_ang": 2.94}}, "orbital_levels_from_the_vacuum_eV": {"about": "An empty level within 1.2 eV of the vacuum is left out.", "r²SCAN+rVV10": {"free_adsorbate": {"highest_filled": -5.64}}}, "runs_below": "They are those on the slab with its adsorbate, and any that ran out of memory. The references' had like inputs, and are left out with their warnings. The first steps were stopped after six on purpose, which the DFT code can call a failure.", "run_times": ["run in the DFT code that needed more memory, 8 runs: 34 to 460 s each on 8 vCPUs (AMD EPYC).", "relaxations with a learned potential, and not DFT (205 atoms): 48 s on one shared H100.", "search for poses with the learned potential PET-MAD-S 1.6.0 and D3 (205 atoms): 2,315 s on 16 vCPUs (AMD EPYC).", "r²SCAN+rVV10 first steps from several poses in the DFT code, 3 runs (205 atoms): 752 to 2,306 s each on 16 vCPUs (AMD EPYC).", "r²SCAN+rVV10 relaxation, 3 runs (205 atoms): 190 to 1,213 s each on 16 vCPUs (AMD EPYC).", "r²SCAN+rVV10 single point, 3 runs (205 atoms): 364 to 635 s each on 32 vCPUs (AMD EPYC, Intel Xeon).", "rev-vdW-DF2 relaxation (205 atoms): 1,294 s on 16 vCPUs (AMD EPYC).", "rev-vdW-DF2 single point (205 atoms): 107 s on 32 vCPUs (AMD EPYC).", "vdW-DF2 relaxation (205 atoms): 1,506 s on 16 vCPUs (AMD EPYC).", "vdW-DF2 single point (205 atoms): 129 s on 32 vCPUs (AMD EPYC)."]}